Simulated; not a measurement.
{"formula": "CuScCl4", "space_group": "C2/c", "property": "refractive index and optical absorption", "method": {"name": "r²SCAN+rVV10 by independent particles, moved to HSE06's gap, without excitons, local fields, phonons or spin–orbit coupling", "program": "dft", "known_error": "In our tests on 54 crystals with direct gaps over 1.2 eV, it missed the refractive index measured below the gap by 3% on average, while Abbe numbers were about a quarter too high, and absorption near the edge was often only half the measured."}, "notes": ["Local fields would lower the index and the absorption most for light polarised perpendicular to its layers. In our tests on four layered semiconductors, that index less the one within the layers was 0.2 to 0.6 too high, so a large birefringence may be half the real one, and a small one many times too small or of the wrong sign.", "The onsets share the error of HSE06's gap. In our tests on 80 compounds of Cu or Ag, HSE06 missed the measured gap by 0.35 eV on average, and was usually too narrow.", "The remaining notes are on the crystal's structure and ground state.", "r²SCAN binds monovalent Cu in halides too weakly against divalent Cu and the metal, by 0.3 to 0.5 eV for each Cu atom in our tests against measurement. So it makes the real CuCl, CuBr and CuI unstable, and halides with less Cu too stable.", "r²SCAN+rVV10 puts Cu's and Ag's filled d levels too high, so such a compound's gap is typically 1 to 2 eV too narrow, and can close."], "values": {"refractive_index_at_long_wavelengths": 1.94, "electronic_permittivity": 3.78, "refractive_index_at_589_nm": 2.02, "refractive_index_at_589_nm_by_polarisation": {"along b": 1.96, "nearly perpendicular to the ab plane": 2.0, "at 4° from a": 2.1}, "birefringence_at_long_wavelengths": 0.118, "birefringence_at_589_nm": 0.142, "abbe_number": 14, "onset_of_direct_absorption_at_1_per_μm_eV": 3.46, "onset_above_band_gap_eV": 0.24, "onset_of_direct_absorption_at_10_per_μm_eV": 3.51, "direct_absorption_at_589_nm_per_μm": 0, "efficiency_of_an_ideal_solar_cell_0.5_μm_thick_by_direct_absorption_percent": 1.4}, "structure": {"cell": {"a": 7.591, "b": 14.937, "c": 6.212, "beta": 127.94}, "sites": [["Cu", "4e", 0, 0.1584, 0.25], ["Sc", "4e", 0, 0.5691, 0.25], ["Cl", "8f", 0.2232, 0.3136, 0.7491], ["Cl", "8f", 0.2398, 0.4477, 0.2565]], "relaxed_in": "r²SCAN+rVV10", "starting_structure": "a calculated one from the Alexandria database"}, "ground_state": {"method": "r²SCAN+rVV10", "program": "dft", "energy_above_hull_meV_per_atom": 58, "magnetic_order": "none"}, "notes_on_the_results": {"notes": ["Every transition is moved up by 1.44 eV, which makes the least direct gap 3.36 eV, as in HSE06. The band gap in HSE06 is 3.22 eV, and without phonons nothing is absorbed between the two.", "The transition across r²SCAN+rVV10's least direct gap, at Γ, is forbidden or nearly so: its Kane energy 2|p|²/m is under 0.01 eV. The first transition at that point whose mean Kane energy is 1 eV or more lies 2.75 eV higher.", "The polarisations' onsets lie close together: their spread, from where one reaches 1 per μm to where all do, is 0.07 eV.", "Up to 10 eV, the mean ε₂, smoothed by 0.1 eV, has 5 peaks, of which the lowest in energy and the most prominent are 3.0 at 3.7 eV, 2.5 at 5.7 eV, 3.5 at 6.8 eV and 4.8 at 8.5 eV."]}, "run_times": {"this_property": ["HSE06 single point with band energies (12 atoms, 45 k-points, bands at 7 k-points): 30 s on 16 vCPUs (Intel Xeon).", "r²SCAN+rVV10 single point with independent-particle optics (12 atoms, 60 k-points, 120 bands, k·p interpolation between the k-points): 75 s on 4 vCPUs (Intel Xeon).", "r²SCAN+rVV10 single point with independent-particle optics (12 atoms, 60 k-points, 1 k-point for the optics, 31 empty bands): 42 s on 4 vCPUs (Intel Xeon).", "Together these used 16 vCPU-minutes."]}}